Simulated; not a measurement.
{"formula": "YSeF", "space_group": "R-3m", "property": "refractive index and optical absorption", "method": {"name": "r²SCAN by independent particles, moved to HSE06's gap, without excitons, local fields, phonons or spin–orbit coupling", "program": "dft", "known_error": "In our tests on 54 crystals with direct gaps over 1.2 eV, it missed the refractive index measured below the gap by 3% on average, while Abbe numbers were about a quarter too high, and absorption near the edge was often only half the measured."}, "notes": ["The onsets share the error of HSE06's gap. In our tests on 150 semiconductors to which it gave 1 to 4 eV, HSE06 missed the measured gap by 0.3 eV on average, and was up to about 1 eV too narrow in ionic ones.", "Coordinates of k are in the reciprocal axes of the conventional cell.", "The remaining notes are on the crystal's structure and ground state.", "The gap in r²SCAN is typically 20 to 30% too narrow, by our tests."], "caution": "Some of these results are doubtful; see the notes after them.", "values": {"refractive_index_at_long_wavelengths": 2.23, "electronic_permittivity": 4.99, "refractive_index_at_589_nm": 2.36, "refractive_index_at_589_nm_by_polarisation": {"across c": 2.32, "along c": 2.45}, "birefringence_at_long_wavelengths": 0.134, "birefringence_at_589_nm": 0.137, "abbe_number": 12, "onset_of_direct_absorption_at_1_per_μm_eV": 3.46, "onset_above_band_gap_eV": 0.88, "onset_of_direct_absorption_at_10_per_μm_eV": 3.6, "direct_absorption_at_589_nm_per_μm": 0, "efficiency_of_an_ideal_solar_cell_0.5_μm_thick_by_direct_absorption_percent": 1.0}, "structure": {"cell": {"a": 4.054, "c": 26.816}, "sites": [["Y", "3a", 0, 0, 0], ["Y", "3b", 0, 0, 0.5], ["Se", "6c", 0, 0, 0.107], ["F", "6c", 0, 0, 0.3226]], "relaxed_in": "r²SCAN", "starting_structure": "a calculated one from the Open Quantum Materials Database"}, "ground_state": {"method": "r²SCAN", "program": "dft", "energy_above_hull_meV_per_atom": 35, "magnetic_order": "none"}, "notes_on_the_results": {"notes": ["Every transition is moved up by 0.54 eV, which makes the least direct gap 3.46 eV, as in HSE06. The band gap in HSE06 is 2.58 eV, and without phonons nothing is absorbed between the two.", "The transition across r²SCAN's least direct gap, at the zone-boundary point k = (0, 0.5, 1), is allowed: its Kane energy 2|p|²/m is 2.07 eV, as a mean over polarisations (3.1 across c and 0.00 along c).", "Some polarisation reaches 1 per μm at 3.46 eV, and at 3.88 eV all of them do, a spread of 0.42 eV. By axis, it is first reached at 3.46 eV across c and 3.88 eV along c.", "Up to 10 eV, the mean ε₂, smoothed by 0.1 eV, has peaks of 6.6 at 4.1 eV, 6.9 at 6.9 eV and 6.0 at 7.6 eV.", "Sunlight (AM1.5G) offers 5.3 mA/cm² above the band gap of 2.58 eV, of which a film 500 nm thick on a mirror, with no reflection at its front, absorbs 0.5 by direct transitions. With only the radiative loss of a perfect absorber with that gap, a film's efficiency would be 1.0%. With so indirect a gap a real film also absorbs with a phonon's help, as silicon does, and could be far more efficient.", "Spin–orbit coupling, which is left out, narrows the least direct gap by 0.07 eV, and may move the onsets by as much.", "The remaining notes are on the crystal's structure and ground state.", "Another structure of this formula, one from the Materials Project in space group P2_1/m, lies 23 meV per atom below the crystal."]}, "run_times": {"this_property": ["HSE06 single point with band energies (6 atoms, 100 k-points, bands at 2 k-points): 16 s on 16 vCPUs (AMD EPYC).", "r²SCAN single point with independent-particle optics (6 atoms, 196 k-points, 69 bands, k·p interpolation between the k-points): 25 s on 4 vCPUs (AMD EPYC).", "r²SCAN single point with independent-particle optics (6 atoms, 196 k-points, 1 k-point for the optics, 22 empty bands): 8 s on 4 vCPUs (AMD EPYC).", "Together these used 6.5 vCPU-minutes."]}}